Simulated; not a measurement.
{"formula": "Na2In2SeS3", "space_group": "C2", "property": "refractive index and optical absorption", "method": {"name": "r²SCAN+rVV10 by independent particles, moved to HSE06's gap, without excitons, local fields, phonons or spin–orbit coupling", "program": "dft", "known_error": "In our tests on 54 crystals with direct gaps over 1.2 eV, it missed the refractive index measured below the gap by 3% on average, while Abbe numbers were about a quarter too high, and absorption near the edge was often only half the measured."}, "notes": ["The onsets share the error of HSE06's gap. In our tests on 150 semiconductors to which it gave 1 to 4 eV, HSE06 missed the measured gap by 0.3 eV on average, and was up to about 1 eV too narrow in ionic ones.", "The remaining notes are on the crystal's structure and ground state.", "The gap in r²SCAN+rVV10 is typically 20 to 30% too narrow, by our tests."], "structure": {"cell": {"a": 11.666, "b": 6.586, "c": 6.65, "beta": 123.8}, "sites": [["Na", "4c", 0.1364, 0, 0.8763], ["In", "4c", 0.1269, 0.4844, 0.3811], ["Se", "2a", 0, 0.7098, 0], ["S", "2b", 0, 0.2723, 0.5], ["S", "4c", 0.2496, 0.2351, 0.2894]], "relaxed_in": "r²SCAN+rVV10", "starting_structure": "a calculated one from the Open Quantum Materials Database"}, "values": {"refractive_index_at_long_wavelengths": 2.14, "electronic_permittivity": 4.59, "refractive_index_at_589_nm": 2.26, "refractive_index_at_589_nm_by_polarisation": {"at 18° from a": 2.21, "along b": 2.28, "at 16° from c": 2.28}, "birefringence_at_long_wavelengths": 0.082, "birefringence_at_589_nm": 0.078, "abbe_number": 12, "onset_of_direct_absorption_at_1_per_μm_eV": 2.92, "onset_above_band_gap_eV": 0.09, "onset_of_direct_absorption_at_10_per_μm_eV": 3.83, "direct_absorption_at_589_nm_per_μm": 0, "efficiency_of_an_ideal_solar_cell_0.5_μm_thick_by_direct_absorption_percent": 5.3}, "ground_state": {"method": "r²SCAN+rVV10", "program": "dft", "energy_above_hull_meV_per_atom": 62, "magnetic_order": "none"}, "notes_on_the_results": {"notes": ["Every transition is moved up by 0.53 eV, which makes the least direct gap 2.83 eV, as in HSE06. That is also its band gap.", "The transition across r²SCAN+rVV10's least direct gap, at Γ, is allowed: its Kane energy 2|p|²/m is 2.50 eV, as a mean over polarisations.", "Some polarisation reaches 1 per μm at 2.84 eV, and at 3.29 eV all of them do, a spread of 0.45 eV. The first polarisation lies perpendicular to the bc plane and the last along c, 89° apart.", "Up to 10 eV, the mean ε₂, smoothed by 0.1 eV, has peaks of 5.0 at 4.6 eV, 7.1 at 6.3 eV and 7.0 at 7.3 eV.", "Sunlight (AM1.5G) offers 2.9 mA/cm² above the band gap of 2.83 eV, of which a film 500 nm thick on a mirror, with no reflection at its front, absorbs 2.3. With only the radiative loss of a perfect absorber with that gap, a film's efficiency would be 5.3%."]}, "run_times": {"this_property": ["HSE06 single point with band energies (8 atoms, 48 k-points, bands at 4 k-points): 22 s on 16 vCPUs (Intel Xeon).", "r²SCAN+rVV10 single point with independent-particle optics (8 atoms, 72 k-points, 36-point k-mesh for the optics, 78 bands, k·p interpolation between the k-points): 59 s on 4 vCPUs (Intel Xeon).", "r²SCAN+rVV10 single point with independent-particle optics (8 atoms, 72 k-points, 1 k-point for the optics, 15 empty bands): 54 s on 4 vCPUs (Intel Xeon).", "Together these used 13 vCPU-minutes."]}}